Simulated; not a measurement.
{"material": "amorphous SiO₂/largely crystalline HfO₂ with an oxide layer of Hg, at 3.6×10¹⁴ cations/cm²", "family": "thinner and thicker dipole layers between amorphous silica and largely crystalline hafnia", "design": {"dopant": "Hg", "codopant": null, "share": 50, "cations": 4}, "added_cations_1e14_per_cm2": {"Hg": 3.63}, "method": "Learned potentials made this structure. NEP89 quenched the two films, and PET-MAD relaxed them, and then, with every mass set to 25 u, melted the middle of the stack at 5000 K, held it at 3200 K for 4.5 ps, cooled it to 1400 K in 9 ps and then to 100 K, and relaxed it. r²SCAN at 500 eV (PAW, Γ point, dipole correction) then relaxed it for up to 12 steps, towards 0.12 eV/Å. Atoms tagged 0 stayed where the potentials put them, and those tagged 2 moved as one body. The undoped stacks' and crystalline oxides' values were calculated beforehand in the DFT code, with the same PAW files. A threshold shift is the vacuum step of a blank, which is the same stack with a layer of HfO₂, less this stack's. The blank's layer has as many cations as this one. What HSE06 adds to the blank is taken from a blank with eight. No cell was tested for whether bonds still join the silica to the hafnia.", "check_against_measurements": "At this dose the method failed its check. With La, Al and Y, mean shifts from the blank were 0.165 V off, where predicting no shift gives 0.166, though the three came out in the measured order. From the stack with no layer, which wasn't the check's zero, they were 0.05 V off. The measured values were interpolated or scaled from other doses, and the other elements and quantities are unchecked at this one. No measured shift was compared for Hg.", "limits": "There is no silicon channel, gate metal or fixed charge, and the layer was put at the interface by hand. The potentials have no explicit long-range electrostatics. PET-MAD's energies favour large dipoles more than r²SCAN's do, so it probably exaggerates differences between layers. The slab's free faces can set its gap. The melt's height is fixed by an assumed volume for each oxide, which the added thickness mostly repeats.", "note": "This is one small glass. Its step scatters from glass to glass by 0.6 to 1.2 V, depending on the layer, so only the mean of many is a prediction. A state's shares are as the DFT code divides it among the atoms, and another division would give other shares.", "zero_of_the_shifts": "The blank only adds HfO₂ to HfO₂, which should shift nothing, yet its vacuum step lies 0.21 ± 0.05 V from that of the stack with no layer, for an unknown cause. So the zero of these shifts is unsure by about that much, and those from the blank were mostly more negative than the measured ones.", "threshold_shift_of_all_cells_V": {"mean": -0.625, "standard_error": 0.087, "cells": 96, "mean_from_the_stack_with_no_layer": -0.365}, "r2SCAN": {"vacuum_step_hafnia_less_silica_eV": 0.203, "slab_gap_eV": 2.366, "highest_filled_state_shares": {"O": 0.76, "Si": 0.0, "Hf": 0.04, "Hg": 0.2}, "lowest_empty_state_shares": {"O": 0.51, "Si": 0.03, "Hf": 0.05, "Hg": 0.42}, "threshold_shift_V": -2.085, "largest_force_left_eV_per_angstrom": 0.077, "dopants": {"Hg": {"effective_coordination_number": 3.12, "oxygen_bond_angstrom": 2.138, "share_of_its_oxygens_on_Si": 0.25, "share_of_its_oxygens_on_Hf": 0.83}}, "Si_O_Si_bridges": 46, "oxygens_on_one_Si": 4, "O_O_bonds": 0}, "structure_from_the_learned_potentials": {"cell_angstrom": [10.5, 10.5, 28.0], "elements": "O O Si O O O O Si O O O Si O O O Si O Si Si O O O O O O O Si O Si Si O O O Si O O Si O Si O Si O O O O Si O O Si O Si O O O O Si O O Si O O Si Si O O Si Si O Si Si O O O Hf O Hf O Hf Hf Hf Hf Hf O O O O O Hf O O O O O O O Hf O Hf O Hf O Hf O O Hf O Hf O Hf O O O Hf O O O O Hf O O O O O Hf O Hf Hf O O O Hf O Hf O O O O Hf O Hf O O O O Hg Hg O Hg Hg O O O", "tags": "01110110011110011111010011011001010100000110011000001100011110110000110111122212122222121112121122212221112212111122212212121121121111112222212111111111", "positions_angstrom": [[8.967, 6.445, 8.31], [10.05, 10.081, 12.688], [0.748, 4.294, 13.728], [5.053, 6.689, 9.939], [9.405, 0.626, 8.196], [8.43, 6.156, 12.536], [9.123, 4.846, 10.387], [9.169, 3.607, 6.441], [5.308, 5.463, 5.483], [5.83, 2.308, 13.86], [7.778, 8.882, 12.611], [7.622, 7.403, 11.961], [3.642, 7.736, 11.883], [7.286, 8.563, 8.074], [1.901, 3.538, 7.723], [0.831, 0.137, 11.89], [8.453, 10.49, 10.605], [2.029, 4.344, 9.091], [9.666, 10.298, 9.533], [2.853, 9.372, 9.779], [4.008, 9.13, 7.563], [3.605, 4.728, 9.279], [6.119, 5.39, 7.915], [0.86, 5.498, 8.984], [4.636, 10.147, 11.423], [7.884, 1.06, 12.933], [3.455, 10.267, 8.558], [7.519, 3.669, 12.239], [3.306, 9.223, 11.319], [6.698, 5.622, 6.363], [3.082, 10.198, 5.401], [0.529, 0.185, 10.292], [2.336, 0.606, 7.735], [8.518, 10.292, 12.219], [7.866, 4.524, 6.016], [1.141, 1.643, 12.294], [9.377, 0.523, 6.57], [7.292, 7.122, 6.008], [1.704, 3.716, 6.121], [3.676, 7.601, 5.268], [1.979, 0.696, 6.14], [2.086, 9.696, 12.254], [6.024, 7.19, 12.368], [3.804, 6.419, 7.447], [4.608, 0.813, 9.081], [2.129, 2.75, 11.67], [6.114, 1.818, 11.158], [8.884, 2.026, 6.117], [8.414, 7.812, 8.985], [9.402, 3.874, 8.026], [4.685, 5.792, 8.638], [0.396, 0.261, 5.992], [1.574, 3.399, 10.31], [2.102, 3.854, 12.853], [2.661, 4.949, 5.558], [9.754, 5.168, 8.931], [0.123, 4.007, 5.759], [10.031, 4.049, 12.692], [6.802, 2.242, 12.596], [4.438, 5.134, 12.096], [7.722, 7.486, 10.388], [7.172, 8.71, 6.44], [8.769, 4.65, 11.947], [3.544, 2.053, 11.306], [8.358, 9.813, 6.071], [4.127, 9.036, 5.946], [3.829, 6.07, 5.864], [2.122, 2.226, 5.564], [4.715, 6.556, 11.513], [4.747, 1.128, 10.713], [5.762, 9.239, 5.774], [9.728, 8.723, 9.174], [9.097, 9.873, 16.915], [7.434, 3.349, 17.517], [6.072, 1.916, 16.8], [3.894, 9.527, 21.198], [0.392, 5.646, 22.678], [2.141, 1.691, 22.301], [4.757, 1.038, 15.53], [7.389, 4.283, 21.208], [5.481, 5.799, 18.592], [2.142, 6.943, 22.306], [9.132, 5.693, 20.726], [7.394, 8.091, 22.732], [9.13, 0.443, 20.715], [0.392, 8.089, 22.728], [5.873, 4.614, 17.051], [0.392, 4.28, 21.203], [8.355, 7.248, 17.789], [3.963, 9.698, 19.057], [7.338, 1.93, 19.002], [5.645, 8.413, 20.917], [7.144, 8.28, 15.135], [2.141, 5.692, 20.722], [0.33, 7.083, 18.868], [4.009, 8.556, 17.342], [7.389, 2.838, 22.73], [7.391, 9.529, 21.198], [9.138, 3.167, 20.914], [9.281, 5.83, 18.679], [9.141, 8.413, 20.914], [0.391, 9.528, 21.199], [7.386, 0.396, 22.672], [0.39, 4.46, 19.04], [7.372, 8.712, 17.065], [0.43, 10.263, 19.012], [9.137, 1.692, 22.3], [5.64, 3.166, 20.916], [2.361, 0.632, 18.524], [5.643, 5.695, 20.724], [1.787, 5.021, 16.899], [5.001, 10.222, 14.096], [0.316, 3.546, 16.965], [5.795, 7.522, 17.596], [3.893, 0.393, 22.671], [2.143, 3.164, 20.911], [0.392, 2.836, 22.723], [9.083, 0.608, 18.576], [5.639, 0.444, 20.712], [3.892, 8.088, 22.728], [3.75, 7.024, 18.694], [2.142, 8.413, 20.914], [9.03, 4.634, 17.031], [5.643, 6.942, 22.311], [4.008, 1.769, 18.824], [5.586, 8.422, 14.102], [5.64, 1.689, 22.301], [4.222, 7.641, 15.286], [3.851, 4.595, 19.084], [0.384, 0.396, 22.671], [5.705, 0.756, 18.611], [9.217, 2.153, 17.322], [1.982, 6.064, 18.59], [7.393, 9.836, 18.959], [3.18, 0.03, 16.668], [1.418, 2.108, 17.727], [7.388, 5.646, 22.688], [9.14, 6.944, 22.31], [3.888, 2.836, 22.73], [3.892, 4.28, 21.205], [2.139, 0.441, 20.718], [2.084, 7.804, 17.002], [3.892, 5.646, 22.68], [5.624, 9.972, 16.897], [3.64, 3.484, 17.241], [4.322, 4.085, 13.882], [7.383, 4.72, 19.108], [2.469, 6.676, 14.794], [0.318, 8.768, 16.91], [3.603, 2.682, 15.28], [0.833, 5.884, 13.995], [0.519, 3.375, 15.004]]}, "structure_after_r2SCAN": {"cell_angstrom": [10.5, 10.5, 28.0], "elements": "O O Si O O O O Si O O O Si O O O Si O Si Si O O O O O O O Si O Si Si O O O Si O O Si O Si O Si O O O O Si O O Si O Si O O O O Si O O Si O O Si Si O O Si Si O Si Si O O O Hf O Hf O Hf Hf Hf Hf Hf O O O O O Hf O O O O O O O Hf O Hf O Hf O Hf O O Hf O Hf O Hf O O O Hf O O O O Hf O O O O O Hf O Hf Hf O O O Hf O Hf O O O O Hf O Hf O O O O Hg Hg O Hg Hg O O O", "tags": "01110110011110011111010011011001010100000110011000001100011110110000110111122212122222121112121122212221112212111122212212121121121111112222212111111111", "positions_angstrom": [[8.967, 6.445, 8.31], [10.072, 10.144, 12.703], [1.045, 4.684, 13.728], [5.052, 6.738, 9.903], [9.405, 0.626, 8.196], [8.29, 6.171, 12.55], [9.206, 4.911, 10.421], [9.169, 3.607, 6.441], [5.308, 5.463, 5.483], [5.975, 2.585, 13.851], [7.818, 8.899, 12.616], [7.548, 7.44, 11.948], [3.531, 7.731, 11.781], [7.286, 8.563, 8.074], [1.901, 3.538, 7.723], [0.846, 0.22, 11.91], [8.463, 10.517, 10.622], [2.029, 4.348, 9.096], [9.673, 10.317, 9.549], [2.836, 9.417, 9.783], [4.008, 9.13, 7.563], [3.608, 4.728, 9.272], [6.119, 5.39, 7.915], [0.86, 5.498, 8.984], [4.644, 10.15, 11.454], [7.837, 1.028, 12.968], [3.455, 10.267, 8.558], [7.792, 3.584, 12.178], [3.285, 9.253, 11.323], [6.698, 5.622, 6.363], [3.082, 10.198, 5.401], [0.525, 0.234, 10.31], [2.336, 0.606, 7.735], [8.546, 10.318, 12.234], [7.866, 4.524, 6.016], [1.123, 1.734, 12.321], [9.377, 0.523, 6.57], [7.292, 7.122, 6.008], [1.704, 3.716, 6.121], [3.676, 7.601, 5.268], [1.979, 0.696, 6.14], [2.105, 9.79, 12.267], [5.956, 7.41, 12.371], [3.804, 6.419, 7.447], [4.608, 0.813, 9.081], [2.156, 2.802, 11.692], [6.109, 1.859, 11.183], [8.884, 2.026, 6.117], [8.414, 7.812, 8.985], [9.402, 3.874, 8.026], [4.685, 5.792, 8.638], [0.396, 0.261, 5.992], [1.579, 3.409, 10.315], [2.241, 3.94, 12.819], [2.661, 4.949, 5.558], [9.754, 5.168, 8.931], [0.123, 4.007, 5.759], [10.216, 4.448, 12.811], [6.88, 2.301, 12.58], [4.615, 5.208, 12.028], [7.709, 7.505, 10.382], [7.172, 8.71, 6.44], [8.891, 4.739, 11.995], [3.529, 2.036, 11.294], [8.358, 9.813, 6.071], [4.127, 9.036, 5.946], [3.829, 6.07, 5.864], [2.122, 2.226, 5.564], [4.723, 6.676, 11.496], [4.755, 1.135, 10.727], [5.762, 9.239, 5.774], [9.719, 8.738, 9.19], [9.545, 10.567, 17.032], [7.886, 4.05, 17.626], [6.515, 2.604, 16.859], [4.368, 10.282, 21.322], [0.867, 6.4, 22.802], [2.615, 2.445, 22.426], [5.168, 1.586, 15.65], [7.864, 5.038, 21.332], [5.959, 6.527, 18.717], [2.617, 7.697, 22.43], [9.606, 6.448, 20.851], [7.868, 8.845, 22.857], [9.604, 1.197, 20.839], [0.866, 8.843, 22.853], [6.349, 5.34, 17.177], [0.866, 5.034, 21.328], [8.753, 7.966, 17.968], [4.414, 10.404, 19.173], [7.786, 2.655, 19.109], [6.119, 9.167, 21.042], [7.499, 8.954, 15.256], [2.615, 6.447, 20.847], [0.787, 7.798, 18.936], [4.43, 9.234, 17.458], [7.864, 3.592, 22.855], [7.866, 10.284, 21.322], [9.613, 3.921, 21.039], [9.726, 6.546, 18.795], [9.615, 9.167, 21.038], [0.865, 10.282, 21.324], [7.861, 1.15, 22.797], [0.864, 5.187, 19.146], [7.805, 9.422, 17.176], [0.895, 10.969, 19.132], [9.612, 2.447, 22.425], [6.114, 3.921, 21.041], [2.818, 1.346, 18.664], [6.118, 6.449, 20.849], [2.229, 5.714, 16.968], [5.224, 10.595, 14.304], [0.764, 4.228, 17.087], [6.229, 8.251, 17.725], [4.368, 1.148, 22.795], [2.618, 3.918, 21.036], [0.866, 3.591, 22.848], [9.546, 1.306, 18.698], [6.113, 1.198, 20.837], [4.367, 8.842, 22.853], [4.184, 7.737, 18.811], [2.616, 9.168, 21.038], [9.492, 5.342, 17.148], [6.118, 7.696, 22.435], [4.474, 2.482, 18.942], [5.944, 8.86, 14.203], [6.114, 2.443, 22.425], [4.662, 8.058, 15.454], [4.325, 5.326, 19.2], [0.858, 1.15, 22.795], [6.162, 1.475, 18.736], [9.684, 2.854, 17.461], [2.429, 6.762, 18.697], [7.85, 10.563, 19.068], [3.586, 0.686, 16.802], [1.892, 2.831, 17.87], [7.863, 6.401, 22.813], [9.615, 7.698, 22.434], [4.363, 3.59, 22.855], [4.366, 5.034, 21.329], [2.613, 1.195, 20.842], [2.525, 8.469, 17.045], [4.366, 6.4, 22.804], [6.054, 10.675, 17.031], [4.152, 4.202, 17.365], [4.446, 4.443, 13.901], [7.849, 5.43, 19.227], [2.874, 7.066, 14.968], [0.78, 9.478, 17.009], [3.975, 3.256, 15.473], [1.393, 6.252, 13.82], [0.869, 3.944, 15.121]]}, "run_times": ["melt and quench of 2 cells with the learned potential PET-MAD, 64 runs (152 atoms): 1,968 to 5,319 s each on 4 vCPUs (AMD EPYC, Intel Xeon).", "r²SCAN relaxation, 122 runs (152 atoms): 125 to 1,780 s each on 16 vCPUs (AMD EPYC, Intel Xeon).", "HSE06 single point, 4 runs (152 atoms): 335 to 426 s each on 16 vCPUs (AMD EPYC)."]}